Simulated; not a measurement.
{"formula": "TlCoScCl6", "space_group": "C2", "property": "electric field gradients and quadrupole couplings", "method": {"name": "r²SCAN+U+rVV10 (U = 2.3 eV on Co)", "program": "dft", "known_error": "In our tests on 74 crystals, none a known magnet or with a U, 83 quadrupole couplings lay typically 10% from the measured ones, but small ones can be far off, and in four salts with nearly degenerate d orbitals Fe's Mössbauer splittings were mostly 1.6 to 3 times too large."}, "notes": ["The gradients are for atoms at rest. Vzz is the tensor's principal value of largest size. A coupling is the size of eQVzz/h, for the isotope's tabulated quadrupole moment Q (Stone, IAEA, INDC(NDS)-0833, 2021). A site's number counts its element's sites in the structure's order.", "Spin–orbit coupling is left out, which can move the gradients at and beside Tl. In our tests it moved some heavy elements' by next to nothing, and Bi's in Bi₂Se₃ by over half.", "We haven't compared a gradient at Tl with measurement, so the known error doesn't cover it.", "The gradients are those of the magnetic state, whose order, uneven filling of the orbitals or slight distortion can give a site a gradient or an asymmetry that the structure's symmetry forbids. Where it makes a site's atoms differ, the largest is given. An NQR line leaves out the hyperfine field of that order, which would split it.", "The remaining notes are on the crystal's structure and ground state.", "The crystal's structure is within 0.1 Å of space group P312.", "In our tests on five chlorides and bromides, the gap in r²SCAN with a U was up to 1.5 eV too narrow.", "r²SCAN+U+rVV10 can choose the wrong magnetic order, or give one to a crystal that really has none.", "With a U, an order of the d orbitals can distort a crystal far more than it really does."], "caution": "The crystal's structure or ground state is in some doubt; see the notes after the results.", "values": {"sites": {"Tl": {"Vzz_1e21_V_per_m2": -5.33, "asymmetry": 0.01}, "Co": {"Vzz_1e21_V_per_m2": 8.11, "asymmetry": 0.22, "isotope": "59Co", "quadrupole_coupling_size_MHz": 82.4, "highest_NQR_line_MHz": 17.6}, "Sc": {"Vzz_1e21_V_per_m2": -0.1, "asymmetry": 0.53, "isotope": "45Sc", "quadrupole_coupling_size_MHz": 0.532, "highest_NQR_line_MHz": 0.111}, "Cl1": {"Vzz_1e21_V_per_m2": -6.63, "asymmetry": 0.33, "Vzz_axis": "at 88° to its shortest bond (to Co)", "isotope": "35Cl", "quadrupole_coupling_size_MHz": 13.1, "highest_NQR_line_MHz": 6.66}, "Cl2": {"Vzz_1e21_V_per_m2": -6.4, "asymmetry": 0.29, "Vzz_axis": "at 89° to its shortest bond (to Co)", "isotope": "35Cl", "quadrupole_coupling_size_MHz": 12.6, "highest_NQR_line_MHz": 6.41}, "Cl3": {"Vzz_1e21_V_per_m2": -6.44, "asymmetry": 0.32, "Vzz_axis": "at 89° to its shortest bond (to Co)", "isotope": "35Cl", "quadrupole_coupling_size_MHz": 12.7, "highest_NQR_line_MHz": 6.47}}}, "structure": {"cell": {"a": 6.399, "b": 11.118, "c": 6.928, "beta": 90.18}, "sites": [["Tl", "2a", 0, 0, 0], ["Co", "2b", 0, 0.6665, 0.5], ["Sc", "2b", 0, 0.3336, 0.5], ["Cl", "4c", 0.1225, 0.502, 0.7077], ["Cl", "4c", 0.1819, 0.8132, 0.7036], ["Cl", "4c", 0.1892, 0.1849, 0.7051]], "relaxed_in": "r²SCAN+U+rVV10 (U = 2.3 eV on Co)", "starting_structure": "a calculated one from the Alexandria database"}, "ground_state": {"method": "r²SCAN+U+rVV10", "program": "dft", "energy_above_hull_meV_per_atom": 29, "magnetic_order": "antiferromagnetic", "kind_of_order_is_decided_in_this_method": false}, "notes_on_the_results": {"notes": ["By Löwdin's projections, Cl1's p orbital along the axis of Vzz holds 1.91 electrons, and the two across it 1.80 each on average; Cl2's p orbital along the axis of Vzz holds 1.91 electrons, and the two across it 1.80 each on average; Cl3's p orbital along the axis of Vzz holds 1.91 electrons, and the two across it 1.80 each on average. These counts move charge from anions to cations, so they compare only between sites with like neighbours, and to about 0.03 electron. In our tests an imbalance of under 0.2 electron followed the gradient poorly.", "The remaining notes are on the crystal's structure and ground state.", "The crystal's relaxation began in space group P312 with 9 atoms in the primitive cell, and didn't keep that symmetry.", "The magnetic order is undecided, since the lowest states are too close to rank with confidence.", "The gap depends on the order: in r²SCAN+U+rVV10 and on the same k-points, another state, with a net moment of 3.0 μB per formula unit, has a gap that is 0.22 eV narrower.", "The electrons with a U may settle in several states, and this is the lowest that a search found in this cell."]}, "run_times": {"this_property": ["r²SCAN+U+rVV10 single point with electric field gradients (18 atoms, 80 k-points, spin-polarised): 58 s on 16 vCPUs (Intel Xeon).", "r²SCAN+U+rVV10 single point (18 atoms, 80 k-points, spin-polarised): 78 s on 16 vCPUs (Intel Xeon).", "Together these used 36 vCPU-minutes."]}}